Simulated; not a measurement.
{"formula": "CsRbK2V2O7", "space_group": "C2/m", "property": "Bader charges", "method": {"name": "r²SCAN, with Bader's analysis of the density", "program": "our DFT code", "known_error": "In our tests on over 100 crystals, our DFT code's and VASP's mean charges of an element differed by 0.01 e in the median, and by about 0.3 e at most, in perchlorates, where our DFT code's match a calculation with all the electrons."}, "notes": ["Sites are numbered by element in the order of the structure's list, and are given only where an element's atoms differ by 0.05 e or more.", "A Bader charge is not an oxidation state: in a salt it's usually smaller, and in an alloy it also counts how the atoms share the space.", "Our own script averages the atoms' charges, and gives any maximum of the density on a bond between two like atoms of a non-metal or metalloid to those atoms.", "The remaining notes are on the crystal's structure and ground state.", "In a chromate or an alkali metal's vanadate, the gap in r²SCAN can be too wide, as four were by 15 to 23% in our tests."], "structure": {"cell": {"a": 10.826, "b": 6.502, "c": 7.377, "beta": 103.94}, "sites": [["Cs", "2a", 0, 0, 0], ["Rb", "2c", 0, 0, 0.5], ["K", "4i", 0.3162, 0, 0.3118], ["V", "4i", 0.3666, 0, 0.7952], ["O", "2b", 0, 0.5, 0], ["O", "4i", 0.2268, 0, 0.8551], ["O", "8j", 0.1215, 0.289, 0.3325]], "relaxed_in": "r²SCAN", "starting_structure": "a calculated one from the Open Quantum Materials Database"}, "values": {"mean_charges_e": {"Cs": 0.86, "Rb": 0.87, "K": 0.89, "V": 2.22, "O": -1.13}, "charges_of_unlike_sites_e": {"O1": -1.22, "O2": -1.11, "O3": -1.13}, "mean_basin_volumes_Å3": {"Cs": 32.5, "Rb": 25.4, "K": 21.9, "V": 7.7, "O": 19.3}}, "ground_state": {"method": "r²SCAN", "program": "our DFT code", "energy_above_hull_meV_per_atom": 37, "magnetic_order": "none"}, "run_times": {"this_property": ["Our DFT code, r²SCAN single point with Bader charges (13 atoms, 180 k-points): 12 s on 16 vCPUs (Intel Xeon)."]}}